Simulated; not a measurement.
{"formula": "MnRuIrSi", "space_group": "F-43m", "property": "orbital make-up of the electronic states", "method": {"name": "r²SCAN, with Löwdin's projections of the states", "program": "our DFT code", "known_error": "In our tests on 61 crystals, our DFT code and VASP agreed within 0.05 eV on a centre and 1 point on a share nine times in ten, but another choice of orbitals often changes a share by 10 to 60% of itself, and typically moves a centre by 0.1 eV, or by 0.3 for an early metal's d and 0.7 for a metal's p."}, "notes": ["Our DFT code projects the states on free atoms' orbitals, made orthogonal by Löwdin's method, and our own script averages over energy, so counts and shares are approximate.", "A shell's centre is the mean energy of the middle 80% of its filled states, over all its element's atoms, and its marks are the means around their 10% and 90% points. Its count includes its share of the bonds, so a formally empty shell has one too.", "Energies are from the Fermi level, and states are counted down to −12 eV, or −17 for Si 3p. A shell may have gaps between its marks, so its centre is a mean and needn't be a level. Weight in a distant band can pull a mark far out, and the centre too.", "Densities of states are of both spins, and are converged to about 5%, except beside narrow peaks and in dips. Those at the Fermi level are averaged over about 0.1 eV, so beside a steep edge they take in its tail.", "The rest of the states lies in shells that aren't named, such as most elements' outer s, or in no orbital, as between the atoms. Most metals' empty p shells aren't projected on, so their neighbours' counts and shares take in part of that weight.", "These states are calculated without spin–orbit coupling, which would split Ir 5d.", "The remaining notes are on the crystal's structure and ground state.", "r²SCAN can give a metal moments that are too large, or that the real one lacks, and can choose the wrong order."], "caution": "The crystal's structure or ground state is in some doubt; see the notes after the results.", "structure": {"cell": {"a": 5.933}, "sites": [["Mn", "4a", 0, 0, 0], ["Ru", "4c", 0.25, 0.25, 0.25], ["Ir", "4d", 0.75, 0.75, 0.75], ["Si", "4b", 0.5, 0.5, 0.5]], "relaxed_in": "r²SCAN", "starting_structure": "a calculated one from the Alexandria database"}, "values": {"filled_shells": {"Mn 3d": {"electrons_per_atom": 5.6, "centre_eV": -3.03, "lower_mark_eV": -5.5, "upper_mark_eV": -1.0}, "Ru 4d": {"electrons_per_atom": 7.6, "centre_eV": -3.0, "lower_mark_eV": -6.1, "upper_mark_eV": -0.9}, "Ir 5d": {"electrons_per_atom": 8.1, "centre_eV": -3.86, "lower_mark_eV": -6.3, "upper_mark_eV": -1.4}, "Si 3p": {"electrons_per_atom": 2.8, "centre_eV": -5.26, "lower_mark_eV": -7.4, "upper_mark_eV": -2.1}}, "states_at_the_fermi_level_per_eV_per_atom": 0.36, "mean_states_per_eV_per_atom_in_ranges_from_the_fermi_level": {"−1.5 to 0 eV": 0.52, "−0.3 to 0 eV": 0.48, "0 to 0.3 eV": 0.28, "0 to 1.5 eV": 0.44}, "shares_at_the_fermi_level_percent": {"Ru 4d": 37, "Mn 3d": 28, "Ir 5d": 21, "Si 3p": 6, "the rest": 8}, "states_at_the_fermi_level_per_eV_per_atom_of_its_element": {"Mn 3d": 0.4, "Ru 4d": 0.53, "Ir 5d": 0.31, "Si 3p": 0.086}}, "ground_state": {"method": "r²SCAN", "program": "our DFT code", "energy_above_hull_meV_per_atom": 10, "magnetic_order": "antiferromagnetic"}, "notes_on_the_results": {"notes": ["Within 1.5 eV of the Fermi level the density of states, per eV and atom and averaged over about 0.1 eV, is highest (1.03) at the upper end of that range. Within 1.5 eV of the Fermi level it is lowest (0.21) at +0.45 eV.", "The remaining notes are on the crystal's structure and ground state.", "In its magnetic order, a distortion strains the crystal by up to 0.2% and shifts atoms by up to 0.03 Å, which is averaged out in the structure that is given."]}, "run_times": {"this_property": ["Our DFT code, r²SCAN single point with density of states (16 atoms, 10×10×10 k-mesh, 18×18×18 k-mesh for the density of states, spin-polarised): 3.1 min on 16 vCPUs (AMD EPYC)."]}}